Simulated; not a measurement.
{"series": "Ta(CO)2* → Ta(CO)* + CO*, on the clean faces of conductors", "what_changes": "the face", "about": "These values are gathered from the members' own records, and the series may have further members that aren't given here. A pair of members is compared in the methods that have both. The methods disagree on it if two put it in opposite orders, each by more than any stated margin, and it's otherwise too close to tell if one is within that margin. Signs are counted likewise. A percentage is null where the mean size is within the margin. Agreement between methods doesn't show that they're right.", "quantities": [{"quantity": "the reaction's energy, in eV", "methods_and_checks": ["Plane-wave PAW DFT. rev-vdW-DF2 made the structures and vibrations, from starts that learned potentials proposed, and r²SCAN+rVV10, optB88-vdW and RPBE are single points on those structures. optB88-vdW is close kin to rev-vdW-DF2, so their agreement shows little, and RPBE has no dispersion, so it binds large fragments too weakly. A star marks what is adsorbed. Each fragment is alone in its cell on a clean face, where a film that grows is crowded and rough. Energies are electronic, with no zero-point energy unless they say so. Against 9 binding energies of H, O and small molecules on Ru, Rh and Ir, derived from measurements, the mean absolute error was 0.33 eV (29% of the mean size) in rev-vdW-DF2, 0.49 (43%) in r²SCAN+rVV10, 0.33 (29%) in optB88-vdW and 0.29 (25%) in RPBE. In rev-vdW-DF2, all of them were too strong. RPBE's error is mostly that of NH₃ and two alkanes, which it binds too weakly or not at all. In rev-vdW-DF2, 7 differences between them of over 0.2 eV (0.61 on average) were 25% off, and 100% had the right sign. So rev-vdW-DF2 missed our pass mark (0.2 eV and 25%, with differences under 50% off and 85% right in sign). Trends between faces are barely tested. No measured case had a halogen, a precursor or a large ligand, or was on Mo or a compound. In all 26 whole reactions that were checked against tabulated enthalpies (of metal halides, carbonyls and RuO₄), all four methods put the way from the gaseous precursor to the film too far uphill, by a mean 1.6 to 1.9 eV a molecule (47% to 57% of the mean size). Their spread doesn't show this error, and how it's shared among the steps is unknown."], "members": [{"member": "Al₃Ta(110)", "rev-vdW-DF2": 0.92, "r²SCAN+rVV10": 1.0, "optB88-vdW": 0.98, "RPBE": 1.22}, {"member": "TaSi₂(10-12)", "note": "Ta(CO)* moves an atom of the slab by 1.29 Å, so it doesn't simply lie on the face as that was cut.", "rev-vdW-DF2": -0.21, "r²SCAN+rVV10": -0.28, "optB88-vdW": -0.18, "RPBE": 0.23}, {"member": "ε-TaN(10-11)", "rev-vdW-DF2": 0.82, "r²SCAN+rVV10": 0.85, "optB88-vdW": 0.81, "RPBE": 0.92}], "agreement": {"margin": 0.05, "all methods but RPBE": {"on_each_member's_sign": {"agree": 3, "disagree": 0}, "on_each_pair's_order": {"agree": 3, "disagree": 0}}, "all methods": {"on_each_member's_sign": {"agree": 2, "disagree": 1}, "on_each_pair's_order": {"agree": 3, "disagree": 0}}, "r²SCAN+rVV10 against rev-vdW-DF2": {"on_each_member's_sign": {"agree": 3, "disagree": 0}, "on_each_pair's_order": {"agree": 3, "disagree": 0}, "mean_difference": 0.0133, "mean_absolute_difference_as_percent_of_the_mean_size": 9.2, "mean_absolute_difference_in_changes_between_members_as_percent_of_their_mean_size": 13.3}, "optB88-vdW against rev-vdW-DF2": {"on_each_member's_sign": {"agree": 3, "disagree": 0}, "on_each_pair's_order": {"agree": 3, "disagree": 0}, "mean_difference": 0.0267, "mean_absolute_difference_as_percent_of_the_mean_size": 5.1, "mean_absolute_difference_in_changes_between_members_as_percent_of_their_mean_size": 6.2}, "RPBE against rev-vdW-DF2": {"on_each_member's_sign": {"agree": 2, "disagree": 1}, "on_each_pair's_order": {"agree": 3, "disagree": 0}, "mean_difference": 0.28, "mean_absolute_difference_as_percent_of_the_mean_size": 43.1, "mean_absolute_difference_in_changes_between_members_as_percent_of_their_mean_size": 30.1}}}, {"quantity": "the barrier, as the rise from the reactants to the highest of them, the top and the products, in eV", "methods_and_checks": ["Plane-wave PAW DFT. rev-vdW-DF2 made the structures and vibrations, from starts that learned potentials proposed, and r²SCAN+rVV10, optB88-vdW and RPBE are single points on those structures. optB88-vdW is close kin to rev-vdW-DF2, so their agreement shows little, and RPBE has no dispersion, so it binds large fragments too weakly. A star marks what is adsorbed. Each fragment is alone in its cell on a clean face, where a film that grows is crowded and rough. Energies are electronic, with no zero-point energy unless they say so. Against 15 barriers of small molecules on Ru, Rh, Ir and NiAl, derived from measurements (three are those of functionals that match molecular beams, one of them RPBE), the mean absolute error was 0.41 eV (46% of the mean size) in rev-vdW-DF2, 0.50 (55%) in r²SCAN+rVV10, 0.35 (39%) in optB88-vdW and 0.16 (18%) in RPBE. On average rev-vdW-DF2 put the 7 from the gas 0.56 eV (77%) too low, the 5 splittings on the surface 0.29 eV (31%) too low and the 3 recombinations 0.28 eV (22%) too high. In rev-vdW-DF2, 29 differences between them of over 0.2 eV (0.87 on average) were 58% off, and 86% had the right sign. So rev-vdW-DF2 missed our pass mark (0.2 eV and 25%, with differences under 50% off and 85% right in sign). RPBE met it. Trends between faces are barely tested. No measured case had a halogen, a precursor or a large ligand, or was on Mo or a silicide. In all 26 whole reactions that were checked against tabulated enthalpies (of metal halides, carbonyls and RuO₄), all four methods put the way from the gaseous precursor to the film too far uphill, by a mean 1.6 to 1.9 eV a molecule (47% to 57% of the mean size). Their spread doesn't show this error, and how it's shared among the steps is unknown."], "members": [{"member": "Al₃Ta(110)", "rev-vdW-DF2": 1.43, "r²SCAN+rVV10": 1.53, "optB88-vdW": 1.43, "RPBE": 1.44}, {"member": "TaSi₂(10-12)", "note": "Ta(CO)* moves an atom of the slab by 1.29 Å, so it doesn't simply lie on the face as that was cut. ", "rev-vdW-DF2": 0.51, "r²SCAN+rVV10": 0.56, "optB88-vdW": 0.53, "RPBE": 0.62}, {"member": "ε-TaN(10-11)", "note": "The minimum just after the top lies 0.30 eV below the products apart, so the way back from there is that much higher.", "rev-vdW-DF2": 0.84, "r²SCAN+rVV10": 0.97, "optB88-vdW": 0.81, "RPBE": 0.92}], "agreement": {"margin": 0.05, "all methods but RPBE": {"on_each_member's_sign": {"agree": 3, "disagree": 0}, "on_each_pair's_order": {"agree": 3, "disagree": 0}}, "all methods": {"on_each_member's_sign": {"agree": 3, "disagree": 0}, "on_each_pair's_order": {"agree": 3, "disagree": 0}}, "r²SCAN+rVV10 against rev-vdW-DF2": {"on_each_member's_sign": {"agree": 3, "disagree": 0}, "on_each_pair's_order": {"agree": 3, "disagree": 0}, "mean_difference": 0.0933, "mean_absolute_difference_as_percent_of_the_mean_size": 10.1, "mean_absolute_difference_in_changes_between_members_as_percent_of_their_mean_size": 8.7}, "optB88-vdW against rev-vdW-DF2": {"on_each_member's_sign": {"agree": 3, "disagree": 0}, "on_each_pair's_order": {"agree": 3, "disagree": 0}, "mean_difference": -0.00333, "mean_absolute_difference_as_percent_of_the_mean_size": 1.8, "mean_absolute_difference_in_changes_between_members_as_percent_of_their_mean_size": 5.4}, "RPBE against rev-vdW-DF2": {"on_each_member's_sign": {"agree": 3, "disagree": 0}, "on_each_pair's_order": {"agree": 3, "disagree": 0}, "mean_difference": 0.0667, "mean_absolute_difference_as_percent_of_the_mean_size": 7.2, "mean_absolute_difference_in_changes_between_members_as_percent_of_their_mean_size": 10.9}}}]}